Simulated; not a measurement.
{"formula": "Eu2GeMoO8", "space_group": "I-4", "property": "band gap", "method": {"name": "HSE06, without phonons or spin–orbit coupling", "program": "dft", "known_error": "We have no test on trivalent europium, whose empty 4f level may set the gap, and in our tests on three chalcogenides of divalent europium, whose gaps start from 4f levels, HSE06 was 1 to 1.5 eV narrower than the measured gap."}, "notes": ["The least direct gap is taken within one spin.", "HSE06 with spin–orbit coupling isn't set up here for magnets.", "Spin–orbit coupling, which is left out, splits a partly filled f shell, and may change this gap markedly.", "Coordinates of k are in the reciprocal axes of the conventional cell.", "The remaining notes are on the crystal's structure and ground state.", "r²SCAN puts Eu's filled 4f levels too high, which narrows the gap of a compound of divalent Eu or closes it, and its volume can be 5% too small. It also binds trivalent Eu too weakly, by about 0.6 eV for each Eu atom beyond its usual error, in our test against measurement.", "r²SCAN can choose the wrong magnetic order, or give one to a crystal that really has none."], "caution": "The crystal's structure or ground state is in some doubt; see the notes after the results.", "structure": {"cell": {"a": 5.168, "c": 11.205}, "sites": [["Eu", "2a", 0, 0, 0], ["Eu", "2c", 0, 0.5, 0.25], ["Ge", "2b", 0, 0, 0.5], ["Mo", "2d", 0, 0.5, 0.75], ["O", "8g", 0.1516, 0.2474, 0.8322], ["O", "8g", 0.1621, 0.761, 0.4133]], "relaxed_in": "r²SCAN", "starting_structure": "a guess, made by putting other elements into another crystal's structure, and relaxing or resizing it with learned potentials"}, "values": {"band_gap_eV": 3.06, "gap_type": "indirect", "valence_top_at": "zone-boundary point k = (0.5, 0, 0.5)", "conduction_bottom_at": "Γ", "least_direct_gap_eV": 3.1, "least_direct_gap_at": "Γ", "band_gap_with_spin_orbit_eV": null}, "ground_state": {"method": "r²SCAN", "program": "dft", "energy_above_hull_meV_per_atom": 0, "band_gap_eV": 0.4, "magnetic_order": "ferromagnetic"}, "notes_on_the_results": {"notes": ["Both edges belong to the majority spin.", "The remaining notes are on the crystal's structure and ground state.", "Its Eu has a moment of about 6 μB, which marks it as trivalent, or nearly so. The real trivalent ion has no moment in its ground state, since its orbital moment, which is left out here, cancels its spin. r²SCAN also puts its one empty majority-spin 4f level at or just above the Fermi level, which closes any real gap or makes it far too narrow."]}, "run_times": {"this_property": ["HSE06 single point with band energies (12 atoms, 4×4×4 k-mesh, bands at 1 k-point, spin-polarised): 34 s on 16 vCPUs (AMD EPYC)."]}}